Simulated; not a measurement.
{"formula": "NdAu3Al7", "space_group": "R-3c", "property": "surface energy and work function", "of": {"face": "(0 1 -1 2)", "terminations": ["Au, with Al at 0.57 Å beneath it as cut", "Al, with Al at 1.25 Å and AuAl at 1.38 Å beneath it as cut"]}, "method": {"name": "r²SCAN on a slab", "program": "our DFT code", "known_error": "In our r²SCAN tests, work functions were 0.2 eV too low on average and up to 0.7 (37 faces of 16 crystals), and five elements' mean surface energies within 21% of measurement; compounds' are untested."}, "notes": ["The surface stress is rough: in our test on one face of a metal, it went from 0.8 to 1.9 N/m with the mesh and the thickness.", "The cut breaks 11.7 Al–Al (2.80 to 2.90 Å), 11.7 Au–Al (2.58 to 2.67 Å), 11.7 Nd–Al (3.31 to 3.39 Å) and 2.9 Nd–Au (3.26 Å) bonds per nm², for the two new faces together.", "The slab's two sides differ, so its energy and stress are their means, and any pair of numbers is in the order of the terminations.", "The slab is bare and stoichiometric. A learned potential (PET-OMat) chose its cut and starting positions, from which r²SCAN relaxed it, with its middle held. A reconstruction may have been missed, and no other thickness was tried.", "The values leave out spin–orbit coupling.", "The remaining notes are on the crystal's structure and ground state.", "Nd is calculated as trivalent, with its 4f electrons held in the core, so their moment and levels are left out. Its PAW file is pslibrary's, regenerated with an added f projector that was set by agreement with VASP.", "The ground state's values with spin–orbit coupling are our DFT code's without it, plus the changes that VASP finds in r²SCAN, since our DFT code can't add it with our PAW files that hold 4f electrons in the core."], "structure": {"cell": {"a": 8.111, "c": 21.089}, "sites": [["Nd", "6b", 0, 0, 0], ["Au", "18e", 0.3225, 0, 0.25], ["Al", "6a", 0, 0, 0.25], ["Al", "36f", 0.0099, 0.2041, 0.1371]], "relaxed_in": "r²SCAN", "starting_structure": "a measured one from the Crystallography Open Database", "slab": {"atoms": 44, "thickness_A": 11.7, "surface_cell": {"a": 8.11, "b": 8.45, "gamma": 90.0}}}, "values": {"mean_surface_energy_J_per_m2": 1.35, "work_function_eV": [3.97, 4.0], "mean_tensile_surface_stress_averaged_over_directions_N_per_m": 1.1, "outer_atoms_move_out_from_slab_middle_A": [{"Au": -0.27}, {"Al": -0.23}]}, "ground_state": {"method": "r²SCAN", "program": "our DFT code", "energy_above_hull_meV_per_atom": 14, "magnetic_order_without_4f_moments": "none"}, "notes_on_the_results": {"notes": ["Another cut of this face gives 1.42 J/m², as the mean of its two sides."]}, "run_times": {"this_property": ["The learned potential PET-OMat, first guess at the structure, which DFT may not use (22 atoms): 8 s on 4 vCPUs (AMD EPYC).", "The learned potential PET-OMat, screening and relaxations of candidate slabs, 4 runs (at most 112 atoms): from 1.7 min (1 face) to 6.4 min (14 faces) on 16 vCPUs (AMD EPYC), summing to 13 min.", "Our DFT code, r²SCAN relaxation in a fixed cell, 8 runs (cell with vacuum): from 37 s (44 atoms, 25 k-points, 6 steps) to 6.2 min (88 atoms, 15 k-points, 10 steps) on 16 vCPUs (AMD EPYC), summing to 22 min.", "Our DFT code, r²SCAN single point, 14 runs: from 34 s (22 atoms, 490 k-points) to 4.5 min (88 atoms, 28 k-points, cell with vacuum) on 16 vCPUs (AMD EPYC), summing to 28 min.", "Together these used 17 vCPU-hours.", "These runs were for 8 cuts of its faces together."]}}